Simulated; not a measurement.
{"formula": "SnO2", "space_group": "P4_2/mnm", "property": "spin–orbit splittings at the band edges", "method": {"name": "r²SCAN with spin–orbit coupling", "program": "dft", "known_error": "In our tests on 11 semiconductors with no atom heavier than tellurium, r²SCAN's split-off energies were typically 5% under the measured ones (in Carrier and Wei, arXiv:cond-mat/0403409), while its gaps are usually too narrow, and its spin splittings have had only one test against measurement (Sakano et al., arXiv:1205.3005)."}, "notes": ["The bands, and so the gap, were made self-consistent with spin–orbit coupling, with no atom moved.", "The crystal has an inversion, which with time reversal keeps every level twofold, so no band's spins are split.", "The remaining notes are on the crystal's structure and ground state.", "The gap of an oxide of Zn, Cd, In or tetravalent Sn in r²SCAN is often half the real one."], "values": {"r²SCAN_gap_without_the_coupling_eV": 1.77, "r²SCAN_gap_with_the_coupling_eV": 1.77, "valence_top_at": "Γ", "conduction_bottom_at": "Γ", "valence_spin_splitting_meV": 0, "valence_spin_splitting_coefficient_α_eV_Å": 0, "conduction_spin_splitting_meV": 0, "conduction_spin_splitting_coefficient_α_eV_Å": 0}, "measured": ["The measured band gap is about 3.59 eV, with the exciton binding energy added, at an unstated temperature, by two-photon absorption, taken here to be of the form with space group P4_2/mnm (assessed by Schleife et al., Physical Review B, 2011).", "A measured gap includes the effects of vibrations and of spin–orbit coupling, which usually narrow it, and an optical one is lower again by the exciton's binding. Where the gap is indirect, a value that isn't said to be direct or indirect may be the lowest direct gap.", "Measured: band gap 3.6 eV (tetragonal).", "Measured: band gap 3.5 eV (n-type electrode).", "Measured: band gap 3.8 eV (rutile, powder, UV-vis-NIR diffuse reflectance)."], "structure": {"cell": {"a": 4.76, "c": 3.201}, "sites": [["Sn", "2a", 0, 0, 0], ["O", "4f", 0.3059, 0.3059, 0]], "relaxed_in": "r²SCAN", "starting_structure": "a measured one from the Crystallography Open Database"}, "ground_state": {"method": "r²SCAN", "program": "dft", "energy_above_hull_meV_per_atom": 0, "magnetic_order": "none"}, "notes_on_the_results": {"notes": ["Without the coupling, neither edge is a threefold level that lies clear of the other bands, so no split-off energy is given."]}, "run_times": {"this_property": ["r²SCAN+SOC single point with band energies (6 atoms, 175 k-points, with a search for the band edges): 8 s on 16 vCPUs (Intel Xeon)."]}}